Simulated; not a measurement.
{"formula": "ErPdSn", "space_group": "P-62m", "property": "orbital make-up of the electronic states", "method": {"name": "r²SCAN, with Löwdin's projections of the states", "program": "our DFT code", "known_error": "In our tests on 61 crystals, our DFT code and VASP agreed within 0.05 eV on a centre and 1 point on a share nine times in ten, but another choice of orbitals often changes a share by 10 to 60% of itself, and typically moves a centre by 0.1 eV, or by 0.3 for an early metal's d and 0.7 for a metal's p."}, "notes": ["Our DFT code projects the states on free atoms' orbitals, made orthogonal by Löwdin's method, and our own script averages over energy, so counts and shares are approximate.", "A shell's centre is the mean energy of the middle 80% of its filled states, over all its element's atoms, and its marks are the means around their 10% and 90% points. Its count includes its share of the bonds, so a formally empty shell has one too.", "Energies are from the Fermi level, and states are counted down to −12 eV, or −17 for Er 5d, Sn 5s and Sn 5p. A shell may have gaps between its marks, so its centre is a mean and needn't be a level. Weight in a distant band can pull a mark far out, and the centre too.", "Densities of states are of both spins, and are converged to about 5%, except beside narrow peaks and in dips. Those at the Fermi level are averaged over about 0.1 eV, so beside a steep edge they take in its tail.", "The rest of the states lies in shells that aren't named, such as most elements' outer s, or in no orbital, as between the atoms. Most metals' empty p shells aren't projected on, so their neighbours' counts and shares take in part of that weight.", "The d shell of Er is wide enough to take in part of the neighbours' states, so its weight in the filled states and at the Fermi level can be too high.", "These states are calculated without spin–orbit coupling, which would split Sn 5p.", "The remaining notes are on the crystal's structure and ground state.", "Er is calculated as trivalent, with its 4f electrons held in the core, so their moment and levels are left out. Its PAW file is pslibrary's, regenerated with an added f projector that was set by agreement with VASP.", "The ground state's values with spin–orbit coupling are our DFT code's without it, plus the changes that VASP finds in r²SCAN, since our DFT code can't add it with our PAW files that hold 4f electrons in the core."], "values": {"filled_shells": {"Er 5d": {"electrons_per_atom": 2.1, "centre_eV": -2.52, "lower_mark_eV": -6.5, "upper_mark_eV": -0.4}, "Pd 4d": {"electrons_per_atom": 9.3, "centre_eV": -3.63, "lower_mark_eV": -4.6, "upper_mark_eV": -2.4}, "Sn 5s": {"electrons_per_atom": 1.3, "centre_eV": -7.85, "lower_mark_eV": -9.6, "upper_mark_eV": -2.9}, "Sn 5p": {"electrons_per_atom": 2.9, "centre_eV": -2.91, "lower_mark_eV": -5.6, "upper_mark_eV": -0.6}}, "states_at_the_fermi_level_per_eV_per_atom": 0.33, "mean_states_per_eV_per_atom_in_ranges_from_the_fermi_level": {"−1.5 to 0 eV": 0.5, "−0.3 to 0 eV": 0.42, "0 to 0.3 eV": 0.29, "0 to 1.5 eV": 0.42}, "shares_at_the_fermi_level_percent": {"Er 5d": 40, "Sn 5p": 26, "Pd 4d": 13, "Sn 5s": 3, "the rest": 18}, "states_at_the_fermi_level_per_eV_per_atom_of_its_element": {"Er 5d": 0.39, "Pd 4d": 0.13, "Sn 5s": 0.034, "Sn 5p": 0.25}}, "structure": {"cell": {"a": 7.45, "c": 3.966}, "sites": [["Er", "3f", 0.4067, 0, 0], ["Pd", "1a", 0, 0, 0], ["Pd", "2d", "1/3", "2/3", 0.5], ["Sn", "3g", 0.7411, 0, 0.5]], "relaxed_in": "r²SCAN", "starting_structure": "a calculated one from the Materials Project"}, "ground_state": {"method": "r²SCAN", "program": "our DFT code", "energy_above_hull_meV_per_atom": 0, "magnetic_order_without_4f_moments": "none"}, "notes_on_the_results": {"notes": ["Within 1.5 eV of the Fermi level the density of states, per eV and atom and averaged over about 0.1 eV, is highest (0.68) at +1.20 eV. Within 1.5 eV of the Fermi level it is lowest (0.25) at +0.65 eV."]}, "run_times": {"this_property": ["Our DFT code, r²SCAN single point with density of states (9 atoms, 324 k-points, 1,700-point k-mesh for the density of states): 26 s on 16 vCPUs (AMD EPYC)."]}}